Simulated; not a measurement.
{"formula": "PdBiSb", "space_group": "P2_13", "property": "Mössbauer parameters", "of": {"nucleus": "121Sb"}, "method": {"name": "r²SCAN", "program": "dft", "known_error": "In our tests its isomer shifts missed 16 measured ones by 0.5 mm/s on average, and its quadrupole couplings missed 83 measured ones of various elements, three of them Sb's, by 10% in the median."}, "notes": ["The parameters are for atoms at rest. Velocities are for the γ ray of 37.13 keV. The coupling is eQVzz, for the ground level's tabulated quadrupole moment Q of −543 mb (Stone, IAEA, INDC(NDS)-0833, 2021).", "The isomer shift is against InSb, from the density at the nucleus by a straight line that is fitted to the measured shifts of 16 sites. In our tests that line put InSb itself at +0.47 mm/s, and not at zero. How well it ranks similar crystals hasn't been tested.", "Spin–orbit coupling is left out, which can move the gradients at and beside Bi and Sb. In our tests it moved some heavy elements' by next to nothing, and Bi's in Bi₂Se₃ by over half."], "caution": "The crystal's structure or ground state is in some doubt; see the notes after the results.", "structure": {"cell": {"a": 6.653}, "sites": [["Pd", "4a", 0.2589, 0.2589, 0.2589], ["Bi", "4a", 0.6205, 0.6205, 0.6205], ["Sb", "4a", 0.8771, 0.8771, 0.8771]], "relaxed_in": "r²SCAN", "starting_structure": "a calculated one from the Open Quantum Materials Database"}, "values": {"sites": {"Sb": {"isomer_shift_mm_per_s": -1.13, "quadrupole_coupling_mm_per_s": -1.16, "Vzz_1e21_V_per_m2": 2.64, "asymmetry": 0, "Vzz_axis": "along ⟨111⟩ (towards a neighbouring Bi)"}}}, "ground_state": {"method": "r²SCAN", "program": "dft", "energy_above_hull_meV_per_atom": 25, "magnetic_order": "none"}, "notes_on_the_results": {"notes": ["By Löwdin's projections, Sb's valence shell holds 1.73 s and 3.29 p electrons, of which the p orbital along the axis of Vzz holds 1.04 electrons, and the two across it 1.13 each on average. These counts move charge from anions to cations, so they compare only between sites with like neighbours, and to about 0.03 electron. In our tests an imbalance of under 0.2 electron followed the gradient poorly. In a few test crystals an s electron was worth about −19 mm/s of shift, and a p electron +1.", "The remaining notes are on the crystal's structure and ground state.", "Learned potentials relaxed some other structures of this formula and put them higher, and DFT didn't calculate them, so one may still be lower."]}, "run_times": {"this_property": ["r²SCAN single point with electric field gradients (12 atoms, 686 k-points): 10 s on 16 vCPUs (AMD EPYC).", "r²SCAN single point with electric field gradients (12 atoms, 432 k-points): 50 s on 4 vCPUs (Intel Xeon).", "r²SCAN single point (12 atoms, 432 k-points): 80 s on 4 vCPUs (Intel Xeon).", "Together these used 11 vCPU-minutes."]}}